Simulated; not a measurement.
{"formula": "HfZrGe", "space_group": "P-62m", "property": "optical response and colour of a metal", "method": {"name": "r²SCAN", "program": "dft", "known_error": "In our tests on 21 metals, its reflectance near 633 nm missed the measured one by 4 percentage points in the median, but by 19 to 28 in copper, TiN and AuAl₂, and in an earlier test by 38 in VN."}, "notes": ["The spectrum is that of independent particles, without local fields or spin–orbit coupling. The free electrons' damping isn't calculated, but taken as 0.1 eV. The transitions between bands are smeared by 0.1 eV, and their lifetimes, which would smooth peaks and dips, are left out.", "A reflectance is a flat surface's at normal incidence, and the colour is that of its mirror reflection in daylight. They and ε are means over polarisations. The film is free-standing and has that mean ε, and the sunlight is AM1.5G. The sphere is far smaller than the wavelength, and a value for a range is a mean over photon energy. The dip is the lowest clear local minimum from 390 to 750 nm, and its place is only rough.", "The lowest plasmon is taken as the first energy at which ε₁ rises through zero with an ε₂ under 2, or under 5 if that zero is sharp. The strongest peak of energy loss can lie far higher. Over 8 eV ε₁ often grazes zero, so the plasmon can be many eV wide, and another zero could have counted. Its energy hasn't been tested against measurement."], "structure": {"cell": {"a": 7.373, "c": 3.792}, "sites": [["Hf", "3f", 0.2551, 0, 0], ["Zr", "3g", 0.5948, 0, 0.5], ["Ge", "1b", 0, 0, 0.5], ["Ge", "2c", "1/3", "2/3", 0]], "relaxed_in": "r²SCAN", "starting_structure": "a calculated one from the Alexandria database"}, "values": {"unscreened_plasma_energy_of_free_electrons_eV": 2.91, "least_unscreened_plasma_energy_over_polarisations_eV": 1.9, "polarisation_of_plasmon_and_onset": "along c", "lowest_plasmon_eV": 17.51, "interband_onset_eV": null, "reflectance_percent": {"450 nm": 38, "550 nm": 62, "633 nm": 59, "650 nm": 59}, "permittivity_at_633_nm": {"ε1": 3.1, "ε2": 31}, "dip_in_reflectance": {"wavelength_nm": 410, "reflectance_percent": 36}, "interband_ε2": {"0.5 eV": 43, "0.75 eV": 24, "1 eV": 17, "1.25 eV": 20, "1.5 eV": 25, "2 eV": 31, "3 eV": 9.5, "5 eV": 8.1}, "colour_CIELAB": {"L*": 82, "a*": -8, "b*": 20, "C*": 21}, "sunlight_absorbed_by_an_opaque_piece_percent": 47, "daylight_through_a_10_nm_film_percent": 20, "width_of_hyperbolic_range_eV": 0.0, "absorption_of_a_small_sphere_in_water_um2_per_um3": {"400 to 700 nm": 16, "700 to 1350 nm": 3.8}, "mean_interband_ε2_from_800_to_2500_nm": 23}, "ground_state": {"method": "r²SCAN", "program": "dft", "energy_above_hull_meV_per_atom": 0, "magnetic_order": "none"}, "notes_on_the_results": {"notes": ["The free electrons' plasma energy is 2.91 eV (1.9 across c and 4.3 along c). The plasmon is given for light polarised along c, where the crystal conducts best. That polarisation's ε₁ first rises through zero at 0.93 eV, but with an ε₂ of 13 that is too damped to count as a plasmon. The lowest zero that is sharp, or has little loss, is the plasmon at 17.51 eV.", "Up to 8 eV, the mean ε₂ of the transitions between bands has local peaks of 33 at 1.8 eV, 16 at 3.6 eV and 9.4 at 7.3 eV. For light polarised along c, the ε₂ of the transitions between bands is already over 1 at 0.3 eV, the lowest energy that is looked at, so no onset is given. A clear window, in which it stays under 1 just above the plasmon, is looked for only where the plasmon lies under 5 eV.", "At 633 nm, depending on the polarisation, it reflects 60% across c and 56% along c, a contrast of 4 points.", "Between 0.5 and 5 eV, a small sphere of it in water absorbs with its most prominent peak at 2.63 eV, where its cross-section for each volume is 28 μm² per μm³ and ε is −1.4 + 9.0i for the polarisation that absorbs most. By 5 eV that cross-section has risen further, to 59. The sphere's plasmon needs ε₁ near −3.5 and a small ε₂.", "From 3.64 eV to 4.58 eV, ε₁ is negative for one polarisation and positive for another, and that is the widest of several such stretches. But to count as hyperbolic it has to be larger in size than ε₂ in both, and no such range is 0.05 eV wide. Within that stretch it comes nearest at 4.38 eV, where ε is −2.1 + 11i across c and 2.5 + 13i along c."]}, "run_times": {"this_property": ["r²SCAN single point with independent-particle optics (9 atoms, 432 k-points, 161 bands, k·p interpolation between the k-points): 1.9 min on 4 vCPUs (AMD EPYC)."]}}